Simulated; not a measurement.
{"fragment": "CHCHCH", "formula": "C3H3", "face": "NiSi(111)", "about": "Part of a network of reactions for the thermal atomic layer deposition of NiSi on itself. The slab was cut from the crystal at rev-vdW-DF2's lattice (a = 5.156, b = 3.364, c = 5.600 Å), and is 8.2 Å thick, with its lowest 57% of atoms held and Ni and Si outermost. In rev-vdW-DF2 it had the lowest surface energy, by only 1 to 3%, of 39 endings of 9 low-index faces that aren't polar, each in its smallest cell, at chemical potentials midway between those of the film's equilibria with its two neighbouring solids. In rev-vdW-DF2's tests of this slab with Cl, CO and an adatom, a finer k-mesh than the energies' moved an energy of adsorption by up to 0.01 eV (0.8%), a wider cell (where the site was the same) by 0.009 eV (0.7%), and more held layers by 0.03 eV (2.3%), where the percentages are of those energies' mean size.", "method": "Plane-wave PAW DFT. rev-vdW-DF2 made the structures and vibrations, from starts that learned potentials proposed, and r²SCAN+rVV10, optB88-vdW and RPBE are single points on those structures. optB88-vdW is close kin to rev-vdW-DF2, so their agreement shows little, and RPBE has no dispersion, so it binds large fragments too weakly. A star marks what is adsorbed. Each fragment is alone in its cell on a clean face, where a film that grows is crowded and rough. Energies are electronic, with no zero-point energy unless they say so. The slab is Ni42Si48, with its lowest 51 atoms held, in a cell of 1.16 nm² by 25 Å, with a dipole correction. Its k-mesh is 2×2 shifted for structures and 3×3 shifted for energies, which are extrapolated from a Gaussian smearing of 0.2 eV. Each energy had a search for lower electronic states. rev-vdW-DF2's also tested for a magnet, and the other methods have spin only where it found one. Free molecules and solids were relaxed in rev-vdW-DF2 too, in cells and meshes of their own, and each method has one cutoff for them and the slab. Atoms count as bonded within 1.22 times the sum of their covalent radii plus 0.1 Å, and hollows of different stacking aren't told apart. Wavenumbers are with the slab held still, so by the reduced mass the stretch of a bond to one of its atoms is too low, by up to about half where that atom is much the lighter.", "search": "The learned potential PET-MAD relaxed 112 starts, which were made by docking it at random sites. It then tried 64 changes to the lowest. Another learned potential relaxed 144 more starts. DFT relaxed 2 of the proposed structures.", "known_errors": ["Against 9 binding energies of H, O and small molecules on Ru, Rh and Ir, derived from measurements, the mean absolute error was 0.33 eV (29% of the mean size) in rev-vdW-DF2, 0.49 (43%) in r²SCAN+rVV10, 0.33 (29%) in optB88-vdW and 0.29 (25%) in RPBE. In rev-vdW-DF2, all of them were too strong. RPBE's error is mostly that of NH₃ and two alkanes, which it binds too weakly or not at all. In rev-vdW-DF2, 7 differences between them of over 0.2 eV (0.61 on average) were 25% off, and 100% had the right sign. So rev-vdW-DF2 missed our pass mark (0.2 eV and 25%, with differences under 50% off and 85% right in sign). Trends between faces are barely tested. No measured case had a halogen, a precursor or a large ligand, or was on Mo or a compound.", "A random 75 early fragments were searched again, about three times as hard and from another seed. In rev-vdW-DF2 that found a state over 0.1 eV lower (3% of a mean formation energy) in 6 of them, by at most 0.8 eV. The larger ones among them had had about 50 to 65 starts on PET-MAD, where later ones have 112."], "first_starts_that_became_something_else_on_PET-MAD": {"cyclo[CHCHCH]*": 7, "CHCCH* + H*": 5, "CH2CCH*": 1}, "formation_energy_eV": {"reaction": "3 CH4(g) → CHCHCH* + 4.5 H2(g)", "rev-vdW-DF2": 2.45, "r²SCAN+rVV10": 2.62, "optB88-vdW": 2.39, "RPBE": 3.35, "range": "0.96 eV, 36% of their mean size (0.23 eV without RPBE)", "signs": "agree"}, "in_rev-vdW-DF2": {"bonded": "C to 2 Si; C to 1 Si", "bonds_to_the_slab_Å": {"C1–Si(s)": [1.95, 1.95], "C5–Si(s)": [1.85]}, "own_bonds_Å": {"C1–H2": 1.1, "C1–C3": 1.48, "C3–H4": 1.1, "C3–C5": 1.36, "C5–H6": 1.09}, "bader_charge_e": -1.87, "bader_charges_e": {"C1": -1.2, "H2": 0.03, "C3": -0.02, "H4": 0.03, "C5": -0.76, "H6": 0.04}, "work_function_eV": {"clean": 4.92, "with_it": 4.59}, "largest_move_of_a_slab_atom_Å": 0.16, "poses_and_their_eV_above_it_on_the_structures_mesh": [["C to 2 Si; C to 1 Si", 0.0], ["C to 1 Si; C to 2 Si", 0.46]], "structure_Å": "C1 0.00 0.00 1.16; H2 -0.79 -0.55 1.69; C3 0.87 0.75 2.09; H4 0.61 0.63 3.15; C5 1.92 1.55 1.77; H6 2.48 2.03 2.58; Si(s) -0.79 1.10 -0.25; Si(s) 0.95 -1.05 -0.17; Si(s) 2.44 1.82 0.01"}, "run_times": ["a search for a fragment's poses with the learned potential PET-MAD (96 atoms): 719 s on 16 vCPUs (AMD EPYC).", "relaxations with a learned potential, and not DFT (96 atoms): 29 s on one shared H100.", "rev-vdW-DF2 relaxation of a slab, 3 runs (90 to 96 atoms): 40 to 130 s each on 16 vCPUs (AMD EPYC).", "rev-vdW-DF2 single point on a slab, with a search for lower electronic states, 3 runs (90 to 96 atoms): 27 to 445 s each on 16 vCPUs (AMD EPYC).", "r²SCAN+rVV10 single point on a slab, with a search for lower electronic states, 2 runs (90 to 96 atoms): 126 to 261 s each on 16 vCPUs (AMD EPYC).", "optB88-vdW single point on a slab, with a search for lower electronic states, 2 runs (90 to 96 atoms): 44 to 105 s each on 16 vCPUs (AMD EPYC).", "RPBE single point on a slab, with a search for lower electronic states, 2 runs (90 to 96 atoms): 29 to 38 s each on 16 vCPUs (AMD EPYC).", "rev-vdW-DF2 force constants of an adsorbate by finite differences in the DFT code (96 atoms): 927 s on 16 vCPUs (AMD EPYC)."]}